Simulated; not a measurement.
{"formula": "C16H18Se2", "space_group": "P-1", "property": "Bader charges", "method": {"name": "r²SCAN+rVV10, with Bader's analysis of the density", "program": "our DFT code", "known_error": "In our tests on over 100 crystals, our DFT code's and VASP's mean charges of an element differed by 0.01 e in the median, and by about 0.3 e at most, in perchlorates, where our DFT code's match a calculation with all the electrons."}, "notes": ["Sites are numbered by element in the order of the structure's list, and are given only where an element's atoms differ by 0.05 e or more.", "A Bader charge is not an oxidation state: in a salt it's usually smaller, and in an alloy it also counts how the atoms share the space.", "Our own script averages the atoms' charges, and gives any maximum of the density on a bond between two like atoms of a non-metal or metalloid to those atoms.", "The remaining notes are on the crystal's structure and ground state.", "In a crystal of molecules, the gap in r²SCAN+rVV10 was typically 35 to 45% narrower than by G₀W₀ in our tests."], "structure": {"cell": {"a": 8.173, "b": 8.717, "c": 10.582, "alpha": 83.42, "beta": 68.7, "gamma": 83.21}, "sites": [["C", "2i", 0.0261, 0.274, 0.4324], ["C", "2i", 0.0091, 0.5864, 0.6378], ["C", "2i", 0.0819, 0.772, 0.8969], ["C", "2i", 0.1225, 0.4677, 0.244], ["C", "2i", 0.1109, 0.7874, 0.44], ["C", "2i", 0.1926, 0.1951, 0.3822], ["C", "2i", 0.1827, 0.4957, 0.5899], ["C", "2i", 0.1945, 0.9037, 0.8589], ["C", "2i", 0.2154, 0.8833, 0.0936], ["C", "2i", 0.2426, 0.9744, 0.7263], ["C", "2i", 0.2555, 0.9588, 0.9525], ["C", "2i", 0.2876, 0.3876, 0.1951], ["C", "2i", 0.3231, 0.2504, 0.2648], ["C", "2i", 0.3499, 0.0968, 0.6852], ["C", "2i", 0.3582, 0.0849, 0.911], ["C", "2i", 0.4069, 0.1531, 0.7786], ["H", "2i", -0.0028, 0.7631, 1.0038], ["H", "2i", 0.0006, 0.7744, 0.8347], ["H", "2i", 0.0751, 0.8682, 0.145], ["H", "2i", 0.061, 0.8952, 0.3985], ["H", "2i", 0.0934, 0.575, 0.1905], ["H", "2i", 0.175, 0.3757, 0.6321], ["H", "2i", 0.1526, 0.7043, 0.362], ["H", "2i", 0.2213, 0.0886, 0.437], ["H", "2i", 0.194, 0.9314, 0.6554], ["H", "2i", 0.2435, 0.4984, 0.4793], ["H", "2i", 0.23, 0.8085, 0.4576], ["H", "2i", 0.256, 0.9519, 0.1554], ["H", "2i", 0.2859, 0.7679, 0.0916], ["H", "2i", 0.3879, 0.1486, 0.5814], ["H", "2i", 0.3884, 0.4324, 0.1038], ["H", "2i", 0.4008, 0.1297, 0.9845], ["H", "2i", 0.4518, 0.1871, 0.2291], ["H", "2i", 0.4876, 0.2505, 0.7487], ["Se", "2i", 0.2208, 0.5649, 0.8765], ["Se", "2i", 0.365, 0.5786, 0.6427]], "relaxed_in": "r²SCAN+rVV10", "starting_structure": "a measured one from the Crystallography Open Database"}, "values": {"mean_charges_e": {"C": -0.05, "H": 0.04, "Se": 0.04}, "charges_of_unlike_sites_e": {"C1": -0.02, "C2": -0.01, "C3": -0.16, "C4": -0.06, "C5": -0.03, "C6": -0.05, "C7": -0.16, "C8": -0.01, "C9": -0.03, "C10": -0.05, "C11": -0.02, "C12": -0.05, "C13": -0.05, "C14": -0.06, "C15": -0.05, "C16": -0.05, "H1": 0.06, "H2": 0.07, "H3": 0.03, "H4": 0.02, "H5": 0.04, "H6": 0.06, "H7": 0.03, "H8": 0.03, "H9": 0.04, "H10": 0.07, "H11": 0.02, "H12": 0.03, "H13": 0.02, "H14": 0.05, "H15": 0.05, "H16": 0.05, "H17": 0.07, "H18": 0.05}, "mean_basin_volumes_Å3": {"C": 10.4, "H": 6.6, "Se": 30.2}}, "ground_state": {"method": "r²SCAN+rVV10", "program": "our DFT code", "energy_above_hull_meV_per_atom": 114, "magnetic_order": "none"}, "notes_on_the_results": {"notes": ["The remaining notes are on the crystal's structure and ground state.", "Its volume ends 8% smaller than in the measured structure from which it began. The calculation leaves out thermal and zero-point expansion."]}, "run_times": {"this_property": ["Our DFT code, r²SCAN+rVV10 single point with Bader charges (72 atoms, 72 k-points): 35 s on 16 vCPUs (AMD EPYC)."]}}